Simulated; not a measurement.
{"formula": "Rb3Rh2H9", "space_group": "P6_3/mmc", "property": "effective masses", "method": {"name": "r²SCAN without spin–orbit coupling or phonons, as the bare bands' conductivity masses, averaged over each edge's carriers at 300 K", "program": "The DFT code and BoltzTraP2 26.3.1"}, "notes": ["A carrier's mass is the harmonic mean over directions.", "The distance to the next band is the least at one k-point, among the states within 0.1 eV of the edge.", "A density-of-states mass gives the effective density of states at 300 K, and can lie under the conductivity mass where a band isn't parabolic.", "Values are capped at 50 mₑ. A heavier mass is only rough, and the interpolation's noise can make it far too light.", "The remaining notes are on the crystal's structure and ground state.", "The gap in r²SCAN is typically 20 to 30% too narrow, by our tests."], "caution": "Some of these results are doubtful; see the notes after them.", "values": {"electron_mass_mₑ": 1.2, "electron_masses_by_direction_mₑ": {"in the ab plane": 1.6, "along c": 0.76}, "electron_density_of_states_mass_mₑ": 2.5, "effective_density_of_conduction_states_at_300_K_per_cm3": 1e+20, "conduction_bottom_at": "M", "distance_to_the_next_conduction_band_eV": 0.24, "hole_mass_mₑ": "over 50", "hole_masses_by_direction_mₑ": {"in the ab plane": "over 50", "along c": 29}, "hole_density_of_states_mass_mₑ": 20, "effective_density_of_valence_states_at_300_K_per_cm3": 2.3e+21, "valence_top_at": "Γ", "distance_to_the_next_valence_band_eV": 0.0}, "structure": {"cell": {"a": 5.955, "c": 14.841}, "sites": [["Rb", "2b", 0, 0, 0.25], ["Rb", "4f", "1/3", "2/3", 0.0876], ["Rh", "4f", "1/3", "2/3", 0.6652], ["H", "6h", 0.5357, 0.0714, 0.25], ["H", "12k", 0.2164, 0.4328, 0.5955]], "relaxed_in": "r²SCAN", "starting_structure": "a calculated one from the Alexandria database"}, "ground_state": {"method": "r²SCAN", "program": "dft", "energy_above_hull_meV_per_atom": 0, "magnetic_order": "none"}, "notes_on_the_results": {"notes": ["Holes, whose edge lies at Γ: 150 mₑ in the ab plane and 28.9 along c, with a harmonic mean of 63. Their density-of-states mass, with all bands and valleys, is 20.3 mₑ. At the edge's own wavevector, the next band lies 0.05 eV lower. Among the states within 0.1 eV of the edge, that vertical distance falls to zero.", "The interpolation failed our checks on a uniform k-mesh of 147 points, so these masses are from one of 400, with any finer points near the band edges."], "on_the_method": {"known_error": "We have no test on bands as narrow as its holes', whose masses depend strongly on the functional, and whose real carriers often hop as small polarons."}}, "run_times": {"this_property": ["r²SCAN single point with band energies, 12 runs (28 atoms, 32 k-points): from 7 s (bands at 16 k-points) to 30 s (bands at 578 k-points) on 16 vCPUs (AMD EPYC), summing to 3.8 min.", "BoltzTraP2, band interpolation and Boltzmann transport, 2 runs (28 atoms, 9 bands): 14 s (379 irreducible k-points) and 61 s (1,232 irreducible k-points) on 4 vCPUs (AMD EPYC).", "Together these used 66 vCPU-minutes."]}}